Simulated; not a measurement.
{"title": "First ligand exchange, on hydroxylated α-Al₂O₃(0001), with 5.1 terminal OH and 5.1 bridging OH per nm²: GaMe₃ binds at O–H and loses Me as CH₄", "sort": "first ligand exchange", "process": "Steps of this sort occur in a precursor's half-cycle of atomic layer deposition. These molecules and this surface are one of many combinations that were calculated for comparison, and need not be a working process.", "equation": "O–H* + GaMe₃ → O–GaMe₂* + CH₄", "notation": "A star marks what is bound to the surface. Me is methyl.", "surface": "hydroxylated α-Al₂O₃(0001), with 5.1 terminal OH and 5.1 bridging OH per nm²", "molecules": ["GaMe₃, trimethylgallium (TMGa)", "CH₄, methane"], "series": [{"series": "on several surfaces: GaMe₃ binds at X–H and loses Me as CH₄", "what_changes": "the surface", "here": "hydroxylated α-Al₂O₃(0001), with 5.1 terminal OH and 5.1 bridging OH per nm²"}, {"series": "on hydroxylated α-Al₂O₃(0001), with 5.1 terminal OH and 5.1 bridging OH per nm²: MMe₃ binds at O–H and loses Me as CH₄", "what_changes": "the central atom M", "here": "Ga"}], "method": {"slab": "The slab was cut from the bulk crystal, with 4 Al–O₃–Al layers, of which the lowest is held. Water was split on it, at places that were sought with the learned potential PET-MAD and ranked in r²SCAN+rVV10. Its back has the same ending, which is held too. The cell has r²SCAN+rVV10's own lattice constants. For this record DFT relaxed all but the 56 held atoms of the slab's 182 (Al₅₆H₂₈O₉₈), in a periodic cell of 12.58 by 12.58 Å at 120° (1.37 nm²) that is 27.5 Å high. Any DFT that went into making the slab beforehand, as for its lattice constants, was done in our DFT code, another plane-wave PAW code.", "dft": "Plane-wave PAW DFT in VASP 6.6.1, with a cutoff of 500 eV, the Γ point alone, Gaussian smearing of 0.01 eV and a dipole correction. Each gas is one molecule in a box, at the same cutoff. The PAW datasets are VASP's Al, C_GW_new, Ga_d, H_GW and O_GW_new, whose projectors are applied in real space on slabs. Structures were converged on r²SCAN+rVV10's own forces, to 0.03 eV/Å unless a doubt says otherwise, by our optimiser, in which a learned potential only chooses the next point. Each energy is then a single point from a fresh start, with its total moment held at a whole number. Where a closed shell on a slab had orbitals that polarise easily, or a narrow gap, a start with opposed moments was tried too, and a triplet if that won, if the gap was narrow or, in r²SCAN+rVV10, if one atom had filled and empty levels close together. A molecule with a small gap was tried at other total moments. Other methods began from r²SCAN+rVV10's moments, and on a slab kept an open shell's total. The lowest state is given, and that search can miss a lower one. The values in HSE06-D3(BJ), rev-vdW-DF2 and RPBE are such single points on r²SCAN+rVV10's structures, and not those methods' own minima or saddles. RPBE has no dispersion term, so can put a state that dispersion binds, as it does a large adsorbed molecule, far too high. Short launches in RPBE start each run, seed its spins, and print the charges of r²SCAN+rVV10's orbitals, which they then hold still. Their energies and forces, of which VASP can warn, aren't used.", "search": "Paths were searched with the potential PET-MAD (PET-MAD-S 1.6, learned from r²SCAN without spin), with D3(BJ) added. From 26 choices of reacting atoms it relaxed 224 poses with the bonds half made, tried to climb from 32 of them to saddles, and drove the bonds from 20 other starts, and found 36 paths, repeats included. The choices were of these sorts: at an OH bonded to one Al, with that group's own hydrogen; at an OH bonded to three Al, with that group's own hydrogen; at an OH bonded to three Al, with the proton of a neighbour, an OH bonded to one Al; at an OH bonded to one Al, with the proton of a neighbour, an OH bonded to three Al; at an O atom bonded to three Al, with the proton of a neighbour, an OH bonded to three Al; at an OH bonded to three Al, with that group's own hydrogen, from a start that also touches an O atom bonded to three Al; at an OH bonded to one Al, with that group's own hydrogen, from a start that also touches an O atom bonded to three Al; at an OH bonded to three Al, with that group's own hydrogen, from a start that also touches an OH bonded to one Al. A second learned potential made 177 further searches for saddles and relaxed 200 poses of the adsorbed gas. The path that is given began as the second potential's proposal. 9 of the lowest paths were then tried in DFT. The record gives one that runs downhill from the gas if there is one, and otherwise the lowest, preferring those without side reactions. Each saddle has a negative curvature in DFT, and was followed down on both sides. A lower path, or another reaction altogether, may exist. Any barrier between the gas and the path's start wasn't searched for in DFT.", "zero_point_terms": "They are harmonic, from the vibrations of 20 atoms at and around the reacting bonds, with all the others held. Each is for r²SCAN+rVV10's own states, and needn't suit a method whose value is between others. DFT's are from central differences of 0.03 Å, which soften the turning of an X–H, so that a free H₂'s or HF's reads up to about 200i cm⁻¹. "}, "known_errors": ["This sort of step missed our check against measurements. Against 4 measured apparent activation energies, of silanes with silica's OH and of water with Al–CH₃, with zero-point terms added, r²SCAN+rVV10 was off by 0.27 eV on average (31% of their mean size), and too low in 2. On the same structures the error was 0.26 eV (30%) in HSE06-D3(BJ), 0.28 eV (33%) in rev-vdW-DF2, 0.48 eV (56%) in RPBE. Of 5 differences over 0.3 eV between those cases, r²SCAN+rVV10 had the right sign in 3, and was off by 0.45 eV (55%) on average. One reference was measured in supercritical CO₂, and one is our slope through two measured rates. No barrier of a metal precursor, or on a nitride, was checked. As a rough test of energies, one molecule's ligand exchanges in r²SCAN+rVV10 released this share of a whole cycle's measured heat, which includes the film's condensation: 72% for Al₂O₃. These checks, and any counts of repeated searches, are from calculations in our DFT code, another code. On our DFT code's structures for 81 cases, VASP's barriers and energies differed from that code's by a mean 0.016 eV in r²SCAN+rVV10 (1.4% of their mean size), by 0.009 eV or less in HSE06-D3(BJ) and RPBE (under 1%), and by 0.031 eV in rev-vdW-DF2 (3%). In the 38 quickest of 64 cases that were repeated whole, r²SCAN+rVV10's values differed by a median 0.013 eV (1%). But three of those searches ended with another path or site, and had values up to fourfold, or 1.5 eV, apart.", "In 97 random steps of this kind, searched with one potential, a second search with twice the tries found a path more than 0.1 eV lower, or one with no barrier, in 16, where barriers averaged 0.9 eV. Three slower ones hadn't ended, and neither search can find a mechanism that wasn't among its routes.", "In our DFT code, a finer k-mesh moved barriers and reaction energies by under 0.01 eV on average (under 1%), and by 0.17 eV at most.", "Energies are electronic ones, extrapolated to no smearing, with no zero-point, thermal or entropy terms and no spin–orbit coupling. They hold for this slab and coverage, and the slab's size wasn't varied for this case."], "doubts": ["Some of these results are doubtful; see the notes after them."], "reacting_bonds": {"site_and_mechanism": "at an OH bonded to one Al, with the proton of a neighbour, an OH bonded to three Al", "bonds_to_form": ["H163–C188", "Ga183–O170"], "bonds_to_break": ["O151–H163", "Ga183–C188"]}, "outcome": "One saddle was found on the path.", "values": [{"quantity": "barrier", "definition": "The energy of the saddle less that of the path's start.", "eV": {"r²SCAN+rVV10": 0.74, "HSE06-D3(BJ)": 0.8, "rev-vdW-DF2": 0.66, "RPBE": 0.83}, "agreement": "The slab's 3 methods with dispersion span 0.14 eV, or 19% of r²SCAN+rVV10's value.", "zero_point_term_to_add_eV": {"r²SCAN+rVV10": -0.1}}, {"quantity": "saddle's energy from the gas", "definition": "The energy of the saddle less that of the reactants apart. It's negative where the saddle lies below the gas's level.", "eV": {"r²SCAN+rVV10": -0.25, "HSE06-D3(BJ)": -0.17, "rev-vdW-DF2": -0.09, "RPBE": 1.04}, "agreement": "The slab's 3 methods with dispersion agree on the sign, and span 0.16 eV, or 64% of r²SCAN+rVV10's value. RPBE, without dispersion, has the opposite sign to r²SCAN+rVV10.", "zero_point_term_to_add_eV": {"r²SCAN+rVV10": -0.02}}, {"quantity": "reverse barrier", "definition": "The energy of the saddle less that of the path's end.", "eV": {"r²SCAN+rVV10": 1.69, "HSE06-D3(BJ)": 1.8, "rev-vdW-DF2": 1.75, "RPBE": 2.13}, "agreement": "The slab's 3 methods with dispersion span 0.11 eV, or 7% of r²SCAN+rVV10's value.", "zero_point_term_to_add_eV": {"r²SCAN+rVV10": -0.11}}, {"quantity": "largest rise", "definition": "Each method's own largest rise from one state to a later one, between the reactants and the products, among the states that it calculated. In r²SCAN+rVV10 it's from the path's start to the saddle.", "eV": {"r²SCAN+rVV10": 0.74, "HSE06-D3(BJ)": 0.8, "rev-vdW-DF2": 0.66, "RPBE": 1.04}, "agreement": "The slab's 3 methods with dispersion span 0.14 eV, or 19% of r²SCAN+rVV10's value.", "zero_point_term_to_add_eV": {"r²SCAN+rVV10": -0.1}}, {"quantity": "adsorption energy", "definition": "The energy of the path's start less that of the reactants apart. It's negative where the gas binds, before it reacts. Only places near the reacting sites were searched.", "eV": {"r²SCAN+rVV10": -0.99, "HSE06-D3(BJ)": -0.96, "rev-vdW-DF2": -0.75, "RPBE": 0.2}, "agreement": "The slab's 3 methods with dispersion agree on the sign, and span 0.24 eV, or 24% of r²SCAN+rVV10's value. RPBE, without dispersion, has the opposite sign to r²SCAN+rVV10.", "zero_point_term_to_add_eV": {"r²SCAN+rVV10": 0.08}}, {"quantity": "reaction energy", "definition": "The energy of the products apart less that of the reactants apart. It's negative where the step releases energy. The surface after was relaxed from this path's end, and may not be in its lowest form.", "eV": {"r²SCAN+rVV10": -2.05, "HSE06-D3(BJ)": -1.97, "rev-vdW-DF2": -1.89, "RPBE": -1.09}, "agreement": "The slab's 3 methods with dispersion agree on the sign, and span 0.16 eV, or 8% of r²SCAN+rVV10's value. RPBE, without dispersion, has the same sign as r²SCAN+rVV10.", "zero_point_term_to_add_eV": {"r²SCAN+rVV10": 0.05}}, {"quantity": "reaction energy to the lowest product found", "definition": "The same equation's energy, to the lowest product of a separate search over sites and conformers, which a learned potential proposed and DFT relaxed. No path to that product was calculated. This case's series take this value. Its route or site, before it relaxed: at an OH bonded to one Al, with the proton of a neighbour, an OH bonded to three Al. In it O151 is bonded to Al155, Al130 and Al124; O170 is bonded to H177, Al155 and Ga183; Ga183 is bonded to C192, C184, O170 and O174.", "eV": {"r²SCAN+rVV10": -2.24, "HSE06-D3(BJ)": -2.2, "rev-vdW-DF2": -2.07, "RPBE": -1.44}, "agreement": "The slab's 3 methods with dispersion agree on the sign, and span 0.17 eV, or 8% of r²SCAN+rVV10's value. RPBE, without dispersion, has the same sign as r²SCAN+rVV10."}, {"quantity": "reaction energy before anything leaves", "definition": "The energy of the path's end less that of the reactants apart.", "eV": {"r²SCAN+rVV10": -1.95, "HSE06-D3(BJ)": -1.96, "rev-vdW-DF2": -1.84, "RPBE": -1.1}, "agreement": "The slab's 3 methods with dispersion agree on the sign, and span 0.12 eV, or 6% of r²SCAN+rVV10's value. RPBE, without dispersion, has the same sign as r²SCAN+rVV10.", "zero_point_term_to_add_eV": {"r²SCAN+rVV10": 0.09}}, {"quantity": "desorption energy of what leaves", "definition": "The energy of the products apart less that of the path's end. It includes the surface's relaxation afterwards, and no barrier to it was searched for.", "eV": {"r²SCAN+rVV10": -0.1, "HSE06-D3(BJ)": 0.0, "rev-vdW-DF2": -0.05, "RPBE": 0.01}, "agreement": "The slab's 3 methods with dispersion span 0.10 eV.", "zero_point_term_to_add_eV": {"r²SCAN+rVV10": -0.04}}], "rate_constants": {"about": "log₁₀ of rates in s⁻¹ over one saddle at one site, by harmonic transition-state theory. Each takes its method's energies, and r²SCAN+rVV10's quantum vibrations of the atoms that the zero-point terms cover, with those under 50 cm⁻¹ raised to that. The spread is that of the methods with dispersion. It isn't the whole error, since tunnelling, other paths, anharmonic motion and the other atoms' entropy are left out. None is given where a barrier is too low for the theory, or from a molecule that the method binds by under 3kT. They haven't been checked against measurements, and aren't rates of growth or etching.", "tables": [{"of": "From the gas over the saddle. It's for a free site and an ideal gas at 1 Torr, and holds while adsorbed molecules mostly desorb again. None is given where they would mostly fill the site.", "rates": [{"celsius": 100, "log10_per_second": {"r²SCAN+rVV10": 2.8, "HSE06-D3(BJ)": 1.6, "rev-vdW-DF2": 0.6, "RPBE": -14.6}, "spread_in_decades": 2.2}, {"celsius": 200, "log10_per_second": {"r²SCAN+rVV10": 2.0, "HSE06-D3(BJ)": 1.1, "rev-vdW-DF2": 0.3, "RPBE": -11.8}, "spread_in_decades": 1.7}, {"celsius": 300, "log10_per_second": {"r²SCAN+rVV10": 1.5, "HSE06-D3(BJ)": 0.8, "rev-vdW-DF2": 0.1, "RPBE": -9.8}, "spread_in_decades": 1.4}, {"celsius": 400, "log10_per_second": {"r²SCAN+rVV10": 1.2, "HSE06-D3(BJ)": 0.5, "rev-vdW-DF2": 0.0, "RPBE": -8.5}, "spread_in_decades": 1.2}]}, {"of": "From the path's start over the saddle. The molecule can desorb instead, so this doesn't rank gases by how readily they react.", "rates": [{"celsius": 100, "log10_per_second": {"r²SCAN+rVV10": 3.6, "HSE06-D3(BJ)": 2.8, "rev-vdW-DF2": 4.6, "RPBE": null}, "spread_in_decades": 1.8}, {"celsius": 200, "log10_per_second": {"r²SCAN+rVV10": 5.4, "HSE06-D3(BJ)": 4.8, "rev-vdW-DF2": 6.2, "RPBE": null}, "spread_in_decades": 1.4}, {"celsius": 300, "log10_per_second": {"r²SCAN+rVV10": 6.6, "HSE06-D3(BJ)": 6.1, "rev-vdW-DF2": 7.2, "RPBE": null}, "spread_in_decades": 1.1}, {"celsius": 400, "log10_per_second": {"r²SCAN+rVV10": 7.4, "HSE06-D3(BJ)": 7.0, "rev-vdW-DF2": 8.0, "RPBE": null}, "spread_in_decades": 1.0}]}]}, "notes": ["HSE06-D3(BJ)'s exact exchange is on VASP's coarser grid (PRECFOCK = Fast). "], "states": {"about": "All of these are r²SCAN+rVV10's, unless a key names another method. An atom's number is its place in the cell, and a bonded neighbour is any atom within about 1.3 times the sum of the covalent radii, which at a saddle can be a mere contact. Energies count from the surface before the step, with any arriving gas far away. An imaginary wavenumber is from DFT's curvature along a direction that the optimiser's model gave, so its size is roughly a lower limit. Stiff vibrations are the harmonic ones above 1300 cm⁻¹, of the atoms around the reacting bonds alone. A slab's gap and edges are those of the whole thin slab at its k-points, surface states and underside included, so they aren't the material's own. Where a molecule has no bound empty level, its LUMO is a state of its box. The dipole is the whole cell's, and is positive where its positive end is on top. Bader's charges are from VASP's smooth valence density, in basins that critic2 found, and in tests lay up to 0.23 e from those of our DFT code (about 6% of Si's, and 10% of H's). ", "in_order": [{"state": "the surface before the step", "is": "a minimum", "lengths_Å": {"O151–H163": 0.97}, "stiff_vibrations_per_cm": [3626, 3880], "bonded_neighbours_Å": {"O151": "H163 0.97, Al155 1.85, Al130 1.92, Al124 2.10", "H163": "O151 0.97", "O170": "H177 0.96, Al155 1.70"}, "bader_charges_e": {"O151": -1.53, "H163": 0.67, "O170": -1.45}, "gap_eV": {"r²SCAN+rVV10": 5.72, "HSE06-D3(BJ)": 6.73}, "band_edges_from_the_vacuum_eV": {"r²SCAN+rVV10": {"highest_filled": -7.48, "lowest_empty": -1.76}, "HSE06-D3(BJ)": {"highest_filled": -8.36, "lowest_empty": -1.63}}, "dipole_e_Å": -0.02}, {"state": "the arriving gas", "is": "a molecule of GaC₃H₉", "lengths_Å": {"Ga183–C188": 1.96}, "bonded_neighbours_Å": {"Ga183": "C184 1.96, C192 1.96, C188 1.96", "C188": "H190 1.09, H191 1.09, H189 1.10, Ga183 1.96"}, "bader_charges_e": {"Ga183": 1.25, "C188": -0.36}, "homo_lumo_gap_eV": {"r²SCAN+rVV10": 5.4, "HSE06-D3(BJ)": 6.14}}, {"state": "the path's start", "is": "a minimum", "energy_eV": -0.99, "lengths_Å": {"H163–C188": 2.42, "Ga183–O170": 2.1, "O151–H163": 0.98, "Ga183–C188": 2.0}, "bonded_neighbours_Å": {"O151": "H163 0.98, Al155 1.83, Al130 1.94, Al124 2.16", "H163": "O151 0.98", "O170": "H177 0.97, Al155 1.75, Ga183 2.10", "Ga183": "C184 1.97, C192 1.97, C188 2.00, O170 2.10", "C188": "H191 1.10, H189 1.10, H190 1.10, Ga183 2.00"}, "bader_charges_e": {"O151": -1.52, "H163": 0.65, "O170": -1.44, "Ga183": 1.35, "C188": -0.32, "sum over the atoms from the gas": -0.03}, "gap_eV": {"r²SCAN+rVV10": 4.41, "HSE06-D3(BJ)": 5.14}, "dipole_e_Å": -0.2}, {"state": "the saddle", "is": "a saddle", "energy_eV": -0.25, "lengths_Å": {"H163–C188": 1.44, "Ga183–O170": 2.07, "O151–H163": 1.26, "Ga183–C188": 2.14}, "angles_deg": {"O151–H163–C188": 159, "Ga183–C188–H163": 126, "C188–Ga183–O170": 83}, "imaginary_wavenumber_per_cm": 1219, "bonded_neighbours_Å": {"O151": "H163 1.26, Al155 1.79, Al130 1.88, Al124 2.01", "H163": "O151 1.26", "O170": "H177 0.97, Al155 1.80, Ga183 2.07", "Ga183": "C184 1.96, C192 1.96, C188 2.14, O170 2.07", "C188": "H191 1.08, H189 1.09, H190 1.09, Ga183 2.14"}, "bader_charges_e": {"O151": -1.56, "H163": 0.46, "O170": -1.43, "Ga183": 1.36, "C188": -0.57}, "gap_eV": {"r²SCAN+rVV10": 4.81, "HSE06-D3(BJ)": 5.51}, "dipole_e_Å": 0.3}, {"state": "the path's end", "is": "a minimum", "energy_eV": -1.95, "lengths_Å": {"H163–C188": 1.09, "Ga183–O170": 1.89, "O151–H163": 3.89, "Ga183–C188": 3.35}, "bonded_neighbours_Å": {"O151": "Al155 1.71, Al130 1.79, Al124 1.86", "H163": "C188 1.09", "O170": "H177 0.97, Al155 1.83, Ga183 1.89", "Ga183": "O170 1.89, C184 1.93, C192 1.93", "C188": "H191 1.09, H163 1.09, H190 1.09, H189 1.09"}, "bader_charges_e": {"O151": -1.65, "H163": 0.02, "O170": -1.4, "Ga183": 1.38, "C188": 0.07}, "gap_eV": {"r²SCAN+rVV10": 4.88, "HSE06-D3(BJ)": 6.04}, "dipole_e_Å": 0.89}, {"state": "the surface after the step", "is": "a minimum", "lengths_Å": {"Ga183–O170": 2.03}, "bonded_neighbours_Å": {"O151": "Al155 1.73, Al130 1.80, Al124 1.88", "O170": "H177 0.97, Al155 1.82, Ga183 2.03", "Ga183": "C192 1.93, C184 1.94, O170 2.03, O175 2.17"}, "bader_charges_e": {"O151": -1.65, "O170": -1.42, "Ga183": 1.46}, "gap_eV": {"r²SCAN+rVV10": 5.11, "HSE06-D3(BJ)": 6.09}, "band_edges_from_the_vacuum_eV": {"r²SCAN+rVV10": {"highest_filled": -6.56, "lowest_empty": -1.44}, "HSE06-D3(BJ)": {"highest_filled": -7.4, "lowest_empty": -1.3}}, "dipole_e_Å": 0.68, "other_bonds_since_the_reactants": "O175–Ga183 formed"}, {"state": "the leaving gas", "is": "a molecule of CH₄", "lengths_Å": {"H163–C188": 1.09}, "bonded_neighbours_Å": {"H163": "C188 1.09", "C188": "H190 1.09, H163 1.09, H189 1.09, H191 1.09"}, "bader_charges_e": {"H163": -0.01, "C188": 0.06}, "homo_lumo_gap_eV": {"r²SCAN+rVV10": 9.67, "HSE06-D3(BJ)": 10.15}}]}, "structures": {"about": "Positions in Å of the reacting groups and the atoms that hold them, with the vacuum along +z. The slab is periodic in its plane, so two bonded atoms may be printed a cell apart. The minima and saddles are r²SCAN+rVV10's.", "the path's start": "Al124 6.25 3.63 14.22; Al130 8.14 1.47 14.56; O151 7.80 3.07 15.60; Al155 9.18 4.18 16.06; H163 7.22 2.97 16.38; O170 9.54 4.31 17.77; H177 10.32 3.81 18.04; Ga183 8.35 4.36 19.50; C184 9.66 3.48 20.68; H185 9.29 3.39 21.70; H186 10.60 4.04 20.72; H187 9.88 2.46 20.33; C188 6.90 3.20 18.77; H189 7.36 2.25 18.45; H190 6.35 3.65 17.93; H191 6.15 2.96 19.53; C192 7.98 6.30 19.61; H193 7.43 6.56 20.53; H194 8.92 6.85 19.62; H195 7.37 6.62 18.77", "the saddle": "Al124 6.28 3.61 14.29; Al130 8.12 1.50 14.58; O151 7.76 3.07 15.54; Al155 9.12 4.14 15.99; H163 7.18 3.02 16.66; O170 9.52 4.28 17.74; H177 10.35 3.84 17.94; Ga183 8.31 4.20 19.42; C184 9.29 2.93 20.55; H185 8.67 2.63 21.40; H186 10.20 3.38 20.94; H187 9.55 2.03 19.99; C188 6.95 3.25 18.06; H189 7.76 2.52 18.06; H190 6.97 4.23 17.60; H191 5.99 2.89 18.41; C192 7.85 6.07 19.77; H193 7.23 6.17 20.67; H194 8.77 6.64 19.95; H195 7.30 6.52 18.94", "the path's end": "Al124 6.30 3.59 14.32; Al130 8.11 1.51 14.54; O151 7.71 3.03 15.39; Al155 8.99 4.04 15.92; H163 6.34 3.22 19.03; O170 9.07 3.61 17.70; H177 8.96 2.64 17.74; Ga183 9.94 4.29 19.24; C184 10.63 2.81 20.26; H185 10.53 2.96 21.33; H186 11.69 2.72 20.01; H187 10.13 1.88 19.96; C188 6.67 3.89 19.83; H189 7.49 3.41 20.37; H190 7.00 4.84 19.40; H191 5.86 4.07 20.53; C192 9.80 6.20 19.06; H193 9.47 6.65 20.01; H194 10.76 6.65 18.78; H195 9.05 6.41 18.29"}, "notes_on_the_results": {"doubts": ["The products apart lie below the path's end, so the surface or the molecule has rearranged, and the desorption energy is no plain binding energy."]}, "run_times": ["search for the step's paths with the learned potential PET-MAD and D3(BJ) (195 atoms): 9,216 s on 16 vCPUs (Intel Xeon).", "first guesses at the step's saddles with the learned potential PET-MAD and D3(BJ) (195 atoms): 1,047 s on 16 vCPUs (AMD EPYC).", "searches for saddles and their ends with a learned potential, and not DFT, 3 runs (195 atoms): 47 to 280 s each on one shared H100.", "turning groups about their bonds, with no energies: 4 s on 4 vCPUs (AMD EPYC).", "relaxations with a learned potential, and not DFT, 2 runs (190 to 195 atoms): 68 to 71 s each on one shared H100.", "checks of the proposed structures with the learned potential PET-MAD and D3(BJ), 2 runs (195 atoms): 107 to 655 s each on 8 vCPUs (AMD EPYC).", "r²SCAN+rVV10 relaxation in VASP, with the learned potential PET-MAD choosing the steps, 10 runs (182 to 195 atoms): 560 to 1,723 s each on 32 vCPUs (AMD EPYC, Intel Xeon).", "r²SCAN+rVV10 single point in VASP, after a rough start in RPBE, 13 runs (182 to 195 atoms): 433 to 1,257 s each on 32 vCPUs (AMD EPYC, Intel Xeon).", "r²SCAN+rVV10 relaxation of a molecule in VASP, with the learned potential PET-MAD choosing the steps, 3 runs (5 to 13 atoms): 77 to 440 s each on 8 vCPUs (AMD EPYC, Intel Xeon).", "r²SCAN+rVV10 single point of a molecule in VASP, after a rough start in RPBE, 3 runs (5 to 13 atoms): 94 to 241 s each on 8 vCPUs (AMD EPYC, Intel Xeon).", "r²SCAN+rVV10 search for saddles and their ends in VASP, with the learned potential PET-MAD choosing the steps (195 atoms): 24,172 s on 32 vCPUs (AMD EPYC).", "search for the lowest product with the learned potential PET-MAD and D3(BJ) (195 atoms): 1,022 s on 16 vCPUs (AMD EPYC).", "rev-vdW-DF2 single point in VASP, after a rough start in RPBE, 6 runs (182 to 195 atoms): 380 to 586 s each on 16 vCPUs (AMD EPYC, Intel Xeon).", "RPBE single point in VASP, after a rough start in RPBE, 6 runs (182 to 195 atoms): 285 to 521 s each on 16 vCPUs (AMD EPYC, Intel Xeon).", "HSE06-D3(BJ) single point in VASP, after a rough start in RPBE, 6 runs (182 to 195 atoms): 920 to 1,457 s each on 32 vCPUs (AMD EPYC, Intel Xeon).", "rev-vdW-DF2 single point of a molecule in VASP, after a rough start in RPBE, 2 runs (5 to 13 atoms): 28 to 92 s each on 8 vCPUs (AMD EPYC).", "RPBE single point of a molecule in VASP, after a rough start in RPBE, 2 runs (5 to 13 atoms): 16 to 66 s each on 8 vCPUs (AMD EPYC, Intel Xeon).", "HSE06-D3(BJ) single point of a molecule in VASP, after a rough start in RPBE, 2 runs (5 to 13 atoms): 25 to 95 s each on 8 vCPUs (AMD EPYC, Intel Xeon).", "r²SCAN+rVV10 force constants by finite differences in VASP, 5 runs (182 to 195 atoms): 5,728 to 23,545 s each on 32 vCPUs (AMD EPYC).", "r²SCAN+rVV10 force constants by finite differences in VASP, 2 runs (5 to 13 atoms): 495 to 6,270 s each on 8 vCPUs (AMD EPYC, Intel Xeon)."]}